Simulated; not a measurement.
{"formula": "K3As", "space_group": "P6_3/mmc", "property": "Seebeck coefficient against doping and temperature", "of": {"carriers": "electrons"}, "method": {"name": "Boltzmann equation at a constant relaxation time, on HSE06's bands with spin–orbit coupling, as our own script fitted them to its levels and r²SCAN's", "program": "The DFT code and BoltzTraP2 26.3.1", "known_error": "In our tests on 16 doped crystals with gaps under 1 eV in r²SCAN, it missed 66 measured coefficients by 20 μV/K in the median, and nine in ten by under 70. Our checks add no k-points between the lines that a note describes, so a value can occasionally be off by several times what they show, above all where many bands cross near an edge, as in a supercell."}, "notes": ["Each mass is that of one parabolic band with as many electrons and the same conductivity or Seebeck coefficient. Those are of the electrons alone, and count the undoped crystal's own among them.", "The values without an axis are for grains of all orientations side by side.", "While one sign of carrier conducts, the coefficient depends on how the relaxation time changes with energy, and not on its length. The second set of values has scattering in proportion to the density of states, which in doped crystals missed measurements by more, nearly always falling short, and sometimes had the wrong sign.", "The highest power factor is sought among the dopings of 10¹⁷ to 10²¹ per cm³ that give the coefficient the carriers' own sign, and leave the Fermi level within 0.5 eV of the gap.", "Doping only moves the Fermi level in the static crystal's bands, which is crude at 10²¹ per cm³. Phonon drag and polarons are left out, and whether the crystal can be so doped or so heated isn't calculated."], "caution": "Some of these results are doubtful; see the notes after them.", "values": {"net_doping_per_cm3": [1e+18, 1e+19, 1e+20, 1e+21], "seebeck_coefficient_microvolt_per_K": {"300 K": [-260, -99, -28, null], "600 K": [-351, -171, -56, null], "900 K": [-305, -218, -83, null]}, "seebeck_coefficient_with_scattering_by_density_of_states_microvolt_per_K": {"300 K": [-211, -61, -8, null], "600 K": [-294, -118, -19, null], "900 K": [-261, -158, -32, null]}, "seebeck_coefficient_by_axis_microvolt_per_K": {"a": {"300 K": [-261, -100, -28, null], "600 K": [-352, -172, -56, null], "900 K": [-307, -219, -83, null]}, "c": {"300 K": [-260, -98, -28, null], "600 K": [-349, -170, -55, null], "900 K": [-303, -217, -82, null]}}, "conductivity_over_relaxation_time_1e18_per_ohm_m_s": {"300 K": [0.17, 1.5, 11, null], "600 K": [0.15, 1.4, 11, null], "900 K": [0.39, 1.4, 10, null]}, "conductivity_over_relaxation_time_by_axis_1e18_per_ohm_m_s": {"a": {"300 K": [0.15, 1.4, 10, null], "600 K": [0.14, 1.3, 9.8, null], "900 K": [0.36, 1.2, 9.5, null]}, "c": {"300 K": [0.2, 1.8, 13, null], "600 K": [0.18, 1.7, 13, null], "900 K": [0.47, 1.6, 12, null]}}, "undoped_seebeck_coefficient_microvolt_per_K": {"600 K": -483, "900 K": -313}, "undoped_seebeck_coefficient_with_scattering_by_density_of_states_microvolt_per_K": {"600 K": -464, "900 K": -278}, "undoped_seebeck_coefficient_by_axis_microvolt_per_K": {"a": {"600 K": -486, "900 K": -315}, "c": {"600 K": -478, "900 K": -310}}, "undoped_conductivity_over_relaxation_time_1e18_per_ohm_m_s": {"600 K": 0.021, "900 K": 0.32}, "undoped_conductivity_over_relaxation_time_by_axis_1e18_per_ohm_m_s": {"a": {"600 K": 0.019, "900 K": 0.29}, "c": {"600 K": 0.026, "900 K": 0.39}}, "undoped_carriers_of_each_sign_per_cm3": {"600 K": 1.4e+17, "900 K": 2.3e+18}, "fermi_level_above_the_conduction_band_bottom_eV": {"300 K": [-0.01, 0.09, 0.38, null], "600 K": [-0.08, 0.07, 0.37, null], "900 K": [-0.09, 0.03, 0.36, null]}, "conductivity_mass_in_electron_masses": {"300 K": [0.17, 0.18, 0.26, null], "600 K": [0.19, 0.2, 0.26, null], "900 K": [0.21, 0.21, 0.27, null]}, "seebeck_mass_in_electron_masses": {"300 K": [0.16, 0.17, 0.2, null], "600 K": [0.17, 0.17, 0.2, null], "900 K": [0.18, 0.18, 0.21, null]}, "highest_power_factor_over_relaxation_time_1e10_W_per_m_K2_s": {"300 K": 1.6, "600 K": 4.3, "900 K": 7.8}, "doping_at_that_power_factor_per_cm3": {"300 K": 6e+18, "600 K": 2e+19, "900 K": 4e+19}, "seebeck_coefficient_at_that_power_factor_microvolt_per_K": {"300 K": -132, "600 K": -133, "900 K": -133}, "gap_of_these_bands_eV": 0.71}, "structure": {"cell": {"a": 5.748, "c": 10.164}, "sites": [["K", "2b", 0, 0, 0.25], ["K", "4f", "1/3", "2/3", 0.5816], ["As", "2c", "1/3", "2/3", 0.25]], "relaxed_in": "r²SCAN+rVV10", "starting_structure": "a measured one from the Crystallography Open Database"}, "ground_state": {"method": "r²SCAN+rVV10", "program": "dft", "energy_above_hull_meV_per_atom": 0, "magnetic_order": "none"}, "notes_on_the_results": {"notes": ["The bands are r²SCAN's, corrected by a fit to HSE06's own levels at 42 k-points. Near the edges the fit misses a point that is left out of it by about 6 meV, on average.", "The bands have a gap of 0.71 eV, against a gap of 0.54 eV in r²SCAN with spin–orbit coupling. HSE06 was made self-consistent on a thin k-mesh, which can widen a narrow gap by about 0.05 eV.", "Within 0.3 eV of their bottom, the conduction bands have minima at Γ (one valley).", "The sums count the calculated bands' states within 1.2 eV of the band edges, with BoltzTraP2's limit on the Fermi function's argument (fd._FD_XMAX) set to 60. For the second set, our script finds the mean squared velocity at each energy in bins of 0.005 meV, on up to eight randomly shifted k-meshes.", "BoltzTraP2 interpolated the bands from 225 k-points that symmetry leaves distinct, and misses further points near the edges by about 1 meV. The crystal's lattice planes lie up to 10.2 Å apart, so each k-point near a band edge was put on a line of 16 across the zone, at right angles to those planes. As a check, the sums were repeated with lines of half as many, and with a Fourier series that is smoother from one line to the next, each time with other random shifts. That changes the given tables of Seebeck coefficients and conductivities by 3% or less, with a coefficient's size taken as at least 86 μV/K and at most 500.", "The undoped crystal's own electrons and holes change the coefficient by 10 μV/K or more up to 10¹⁸ per cm³ at 900 K, and the second set's often at heavier doping and lower temperature too. Those values hang on the gap, and on giving electrons and holes the same relaxation time.", "The undoped values hang on the gap, and the coefficient above all on the assumption that electrons and holes have the same relaxation time. At 300 K so few carriers cross the gap that they aren't given.", "A null Seebeck coefficient at one doping is where the Fermi level would lie over 0.5 eV beyond the gap, which wasn't calculated.", "The remaining notes are on the crystal's structure and ground state.", "At its size, the gap in r²SCAN+rVV10 is typically 20 to 40% too narrow, by our tests, and can be under half the real one."]}, "run_times": {"this_property": ["r²SCAN single point, 2 runs (8 atoms): 6 s (48 k-points) and 10 s (196 k-points) on 4 vCPUs (AMD EPYC).", "r²SCAN single point with band energies, 2 runs (8 atoms, 108 k-points): 6 s (bands at 12 k-points) and 15 s (bands at 65 k-points) on 4 vCPUs (AMD EPYC).", "r²SCAN+SOC single point with band energies, 4 runs (8 atoms, 75 k-points): from 6 s (bands at 13 k-points) to 18 s (bands at 89 k-points) on 16 vCPUs (Intel Xeon), summing to 38 s.", "Gaussian-process model of a hybrid's correction to the bands, 3 runs: 1 s each on 4 vCPUs (Intel Xeon), summing to 3 s.", "HSE06+SOC single point with band energies, 2 runs (8 atoms, 18 k-points, light settings): 1.9 min (bands at 16 k-points) and 2.0 min (bands at 20 k-points) on 16 vCPUs (Intel Xeon).", "r²SCAN+SOC single point with band energies (8 atoms, 75 k-points, bands at 145 k-points): 64 s on 16 vCPUs (Intel Xeon).", "BoltzTraP2, band interpolation and Boltzmann transport, 3 runs (8 atoms, 7 bands): from 5 s (225 irreducible k-points) to 8 s (149 irreducible k-points) on 4 vCPUs (AMD EPYC), summing to 20 s.", "BoltzTraP2, band interpolation and search for valleys (8 atoms, 7 bands, 86 irreducible k-points): 3 s on 4 vCPUs (AMD EPYC).", "Together these used 95 vCPU-minutes."]}}